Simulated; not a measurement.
{"formula": "CsTlMo2O8", "space_group": "P-3m1", "property": "spin–orbit splittings at the band edges", "method": {"name": "r²SCAN with spin–orbit coupling", "program": "dft", "known_error": "In our tests on 11 semiconductors with no atom heavier than tellurium, r²SCAN's split-off energies were typically 5% under the measured ones (in Carrier and Wei, arXiv:cond-mat/0403409), while its gaps are usually too narrow, and its spin splittings have had only one test against measurement (Sakano et al., arXiv:1205.3005)."}, "notes": ["The bands, and so the gap, were made self-consistent with spin–orbit coupling, with no atom moved.", "The crystal has an inversion, which with time reversal keeps every level twofold, so no band's spins are split.", "The remaining notes are on the crystal's structure and ground state.", "In a wide-gap oxide of Ti, V, Nb, Ta, Mo or W, the gap in r²SCAN is typically 0 to 15% below the measured edge of absorption, by our tests."], "caution": "The crystal's structure or ground state is in some doubt; see the notes after the results.", "values": {"r²SCAN_gap_without_the_coupling_eV": 3.68, "r²SCAN_gap_with_the_coupling_eV": 3.69, "valence_top_at": "A", "conduction_bottom_at": "M", "valence_spin_splitting_meV": 0, "valence_spin_splitting_coefficient_α_eV_Å": 0, "conduction_spin_splitting_meV": 0, "conduction_spin_splitting_coefficient_α_eV_Å": 0}, "structure": {"cell": {"a": 5.96, "c": 8.17}, "sites": [["Cs", "1a", 0, 0, 0], ["Tl", "1b", 0, 0, 0.5], ["Mo", "2d", "1/3", "2/3", 0.2669], ["O", "2d", "1/3", "2/3", 0.0564], ["O", "6i", 0.1693, 0.8307, 0.3335]], "relaxed_in": "r²SCAN", "starting_structure": "a calculated one from the Open Quantum Materials Database"}, "ground_state": {"method": "r²SCAN", "program": "dft", "energy_above_hull_meV_per_atom": 10, "magnetic_order": "none"}, "notes_on_the_results": {"notes": ["Without the coupling, neither edge is a threefold level that lies clear of the other bands, so no split-off energy is given.", "The remaining notes are on the crystal's structure and ground state.", "The crystal lies 10 meV per atom above another structure of this formula, one built by analogy with a form of CsYMo₂O₈, in space group Pccm."]}, "run_times": {"this_property": ["r²SCAN+SOC single point with band energies (12 atoms, 36 k-points, with a search for the band edges over many further k-points): 9 s on 16 vCPUs (Intel Xeon)."]}}